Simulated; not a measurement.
{"material": "amorphous Ge₂₄Se₄₀Te₃₆", "family": "selector and phase-change alloys", "design": {"base": "Ge", "second": "Te", "second_percent": 36, "third": "Se", "third_percent": 40, "fourth": null, "fourth_percent": 0}, "nominal_atomic_percent": {"Ge": 24.0, "Se": 40.0, "Te": 36.0}, "method": "A learned potential (a NEP) cooled 6 melts of about 100 atoms (starting temperature 1200 K) at 0.7 K/ps, under 0.3 GPa, and another, PET-MAD, annealed them. r²SCAN+rVV10 then relaxed each glass's atoms and volume at 0 K. The melts were cooled under a load, which was chosen to bring six trial glasses near their measured densities. So fast a quench leaves more disorder than a real glass has, and the composition may really crystallise or unmix. VASP then calculated the cells in r²SCAN+rVV10 at one k-point, without spin. A cell counts as relaxed if no force is over 0.15 eV/Å. A learned potential proposes how the ions follow a strain or a field, and directions in which it slides are pinned. That can leave one cell's modulus a fifth too high. The moduli are Voigt's averages, an upper bound. Neighbours are counted within 0.4 Å of the sum of their covalent radii but not across four-membered rings, and their means are over the atoms. The mean bond length averages each kind of bond's median. The formation energy is from the elements' crystals and molecules, whose runs had their own cutoff and k-meshes, with no correction. The electrons' responses are plain r²SCAN's. The spectrum is of independent electrons on a finer mesh, with the empty bands raised by HSE06's shift. Tauc's line is fitted where α is 100,000 to 400,000 per cm. The index is at 1550 nm, from that spectrum alone. The index leaves out the defects' absorption, below the Tauc gap or under 0.25 eV in r²SCAN. A nearly gapless cell's index can be a fifth from the others'.", "check_against_measurements": {"summary": "Against measurements on chalcogenide films and glasses, this method's mean error, and its root-mean-square error in a change, were: density 3% low and 4% (32 cases, and 1 with no value); Young's modulus 14% low and 20% (32 cases); index 7% high and 11% (18 cases); dielectric constant κ 4% high and 24% (8 cases, and 2 with no value); Tauc gap 22% low and 29% (27 cases). Over amorphous materials of all sorts, they were 1% high and 2% for 50 bond lengths, and 1% high and 13% for 53 coordination numbers. Between like materials the Tauc gap did no better than predicting no change. There were too few cases to judge dielectric constant κ. No formation energy or thermal conductivity was compared.", "properties": {"density": {"bar": "met", "least_change_taken_as_resolved": "10%"}, "Young's modulus": {"bar": "missed, with an error in a change of 20%, against a bar of 13% and 44% for predicting no change", "least_change_taken_as_resolved": "22%"}, "refractive index": {"bar": "missed, with an error in a change of 11%, against a bar of 3.5% and 22% for predicting no change", "least_change_taken_as_resolved": "13%"}, "mean bond length": {"bar": "missed, with an error in a change of 2.7% among films, against a bar of 2% and 22% for predicting no change", "least_change_taken_as_resolved": "4%"}, "mean coordination number": {"bar": "missed, with an error in a change of 13% (15% among films), against a bar of 10% and 69% for predicting no change", "least_change_taken_as_resolved": "17%"}}, "failed": {"Tauc gap, between like materials": "an error in a change of 29%, against a bar of 9% and 24% for predicting no change"}}, "remarks": ["Tauc's line is fitted to the cells' mean r²SCAN spectrum of independent electrons, raised by that much, where α is 100,000 to 400,000 cm⁻¹."], "density_g_per_cm3": {"mean": 4.749, "standard_error": 0.025, "cells": 6}, "youngs_modulus_gpa": {"mean": 15.617, "standard_error": 0.591, "cells": 6}, "refractive_index": {"mean": 3.087, "standard_error": 0.051, "cells": 4}, "static_dielectric_constant": {"mean": 13.106, "standard_error": 1.332, "cells": 3}, "tauc_gap_ev": {"mean": 1.039, "standard_error": 0.029, "cells": 4}, "mean_coordination": {"mean": 2.513, "standard_error": 0.01, "cells": 6}, "mean_bond_length_angstrom": {"mean": 2.512, "standard_error": 0.003, "cells": 6}, "formation_energy_ev_per_atom": {"mean": -0.074, "standard_error": 0.003, "cells": 6}, "reuss_lower_bound_on_youngs_modulus_gpa": 13.522, "neighbours": {"Ge": {"Se": {"number": 2.979, "median_distance_angstrom": 2.386}, "Te": {"number": 0.944, "median_distance_angstrom": 2.615}}, "Se": {"Ge": {"number": 1.788, "median_distance_angstrom": 2.386}, "Te": {"number": 0.233, "median_distance_angstrom": 2.588}}, "Te": {"Ge": {"number": 0.63, "median_distance_angstrom": 2.615}, "Se": {"number": 0.259, "median_distance_angstrom": 2.588}, "Te": {"number": 1.222, "median_distance_angstrom": 2.782}}}, "spectrum": {"note": "Near and below the gap it includes the defect states that so fast a quench leaves.", "photon_energy_ev": [0.5, 1.0, 1.5, 2.0, 2.5, 3.0, 3.5, 4.0], "epsilon_2": [0.0, 0.13, 2.4, 5.611, 7.92, 9.132, 8.37, 7.258]}, "notes_on_the_results": {"remarks": ["Cell 1 gave no response to a field. The electrons didn't reach self-consistency.", "HSE06's highest filled and lowest empty levels at Γ, which may be a defect's, lie 1.15, 1.13, 0.95, 1.17 eV apart in the cells. It puts the six levels on each side of the gap 0.44 eV further apart, on average, than r²SCAN does.", "The cells' own indices are 3.179, 2.936, 3.118, 3.111, and those cells' mean density is 4.754 g/cm³."]}, "run_times": ["melt and quench on a learned NEP in LAMMPS, and an anneal on PET-MAD-S 1.6, 6 runs (100 atoms): 636 to 669 s each on 4 vCPUs (Intel Xeon).", "r²SCAN+rVV10 relaxation in VASP, 6 runs (100 atoms): 751 to 2,996 s each on 16 vCPUs (AMD EPYC).", "r²SCAN response to a field in VASP, with no result: 7,759 s on 16 vCPUs (AMD EPYC).", "r²SCAN+rVV10 elastic constants in VASP, 6 runs (100 atoms): 822 to 1,552 s each on 16 vCPUs (AMD EPYC, Intel Xeon).", "HSE06 levels in VASP, 4 runs (100 atoms): 245 to 298 s each on 16 vCPUs (AMD EPYC).", "r²SCAN optical spectrum in VASP, 4 runs (100 atoms): 511 to 913 s each on 16 vCPUs (AMD EPYC, Intel Xeon).", "r²SCAN response to a field in VASP, 3 runs (100 atoms): 1,393 to 4,172 s each on 16 vCPUs (AMD EPYC, Intel Xeon).", "r²SCAN+rVV10 force constants in VASP, 3 runs (100 atoms): 620 to 1,204 s each on 16 vCPUs (AMD EPYC, Intel Xeon)."]}